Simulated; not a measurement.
{"formula": "Cu3CoCl2F6", "space_group": "C2/m", "property": "orbital make-up of the electronic states", "method": {"name": "r²SCAN+U (U = 3 eV on Cu and 2.3 eV on Co), with Löwdin's projections of the states", "program": "our DFT code", "known_error": "In our tests on eleven compounds of Cr to Ni, VASP's U, which acts on other orbitals than our DFT code's, gave the d states 1 to 9 points more of the valence edge, in one made the lowest empty state another band's, and moved the d states' centre up by up to 0.4 eV and the anion's p down by up to 0.6 in the five where those were compared, while another choice of orbitals often changes a share by 10 to 60% of itself."}, "notes": ["Our DFT code projects the states on free atoms' orbitals, made orthogonal by Löwdin's method, and our own script averages over energy, so counts and shares are approximate.", "A shell's centre is the mean energy of the middle 80% of its filled states, over all its element's atoms, and its marks are the means around their 10% and 90% points. Its count includes its share of the bonds, so a formally empty shell has one too.", "What a shell has below the lowest energy that is counted, as in the 2s bands of N, O and F, is left out, so its count can be short.", "Energies are from the valence-band top, and states are counted down to −12 eV. A shell may have gaps between its marks, so its centre is a mean and needn't be a level. Weight in a distant band can pull a mark far out, and the centre too.", "The U lowers the filled states of the shell that it acts on and raises the empty ones, so these figures depend on its size.", "The shares of the highest filled and the lowest empty state are means over any states that are degenerate with them. Those within 0.3 eV can differ, since a flatter band nearby can outweigh that state.", "The rest of the states lies in shells that aren't named, such as most elements' outer s, or in no orbital, as between the atoms. Most metals' empty p shells aren't projected on, so their neighbours' counts and shares take in part of that weight.", "The remaining notes are on the crystal's structure and ground state.", "In our tests on five chlorides and bromides, the gap in r²SCAN with a U was up to 1.5 eV too narrow. We have tested no fluoride, whose gap may be several eV too narrow.", "r²SCAN+U can choose the wrong magnetic order, or give one to a crystal that really has none.", "Where Cu is beyond divalent, the gap and the moments can be false: r²SCAN with a U gave both to LaCuO₃, whose films are paramagnetic metals (Wang et al., arXiv:2504.07369, 2025)."], "caution": "The crystal's structure or ground state is in some doubt; see the notes after the results.", "structure": {"cell": {"a": 11.944, "b": 5.806, "c": 4.866, "beta": 97.05}, "sites": [["Cu", "2a", 0, 0, 0], ["Cu", "4f", 0.25, 0.25, 0.5], ["Co", "2d", 0, 0.5, 0.5], ["Cl", "4i", 0.1979, 0, 0.8089], ["F", "4i", 0.3298, 0, 0.3506], ["F", "8j", 0.0559, 0.2403, 0.2612]], "relaxed_in": "r²SCAN+U (U = 3 eV on Cu and 2.3 eV on Co)", "starting_structure": "a calculated one from the Alexandria database"}, "values": {"filled_shells": {"Cu 3d": {"electrons_per_atom": 9.2, "centre_eV": -3.81, "lower_mark_eV": -6.1, "upper_mark_eV": -1.8}, "Co 3d": {"electrons_per_atom": 7.1, "centre_eV": -2.12, "lower_mark_eV": -5.1, "upper_mark_eV": -0.1}, "Cl 3p": {"electrons_per_atom": 5.5, "centre_eV": -2.55, "lower_mark_eV": -5.3, "upper_mark_eV": -1.0}, "F 2p": {"electrons_per_atom": 5.7, "centre_eV": -3.66, "lower_mark_eV": -6.1, "upper_mark_eV": -1.5}}, "shares_within_0.3_eV_of_the_valence_band_top_percent": {"Co 3d": 81, "F 2p": 14, "Cl 3p": 3, "Cu 3d": 1, "the rest": 1}, "shares_within_0.3_eV_of_the_conduction_band_bottom_percent": {"Cu 3d": 68, "Cl 3p": 17, "F 2p": 12, "the rest": 3}, "shares_of_the_highest_filled_state_percent": {"Co 3d": 75, "F 2p": 19, "Cu 3d": 3, "Cl 3p": 2, "the rest": 1}, "shares_of_the_lowest_empty_state_percent": {"Cu 3d": 72, "Cl 3p": 15, "F 2p": 10, "the rest": 3}}, "ground_state": {"method": "r²SCAN+U", "program": "our DFT code", "energy_above_hull_meV_per_atom": 82, "magnetic_order": "ferrimagnetic"}, "notes_on_the_results": {"notes": ["The remaining notes are on the crystal's structure and ground state.", "The electrons with a U may settle in several states, and this is the lowest that a search found in this cell."]}, "run_times": {"this_property": ["Our DFT code, r²SCAN+U single point with density of states (12 atoms, 5×5×5 k-mesh, 1,452-point k-mesh for the density of states, spin-polarised): 85 s on 16 vCPUs (Intel Xeon)."]}}